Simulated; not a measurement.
{"formula": "Ga2SiS", "space_group": "I-42d", "property": "point defect", "of": {"defect": "S on Si's site"}, "method": {"name": "r²SCAN supercell at one k-point, searched from several starting structures in PBEsol, corrected for its size, and set against HSE06's band edges", "program": "VASP 6.6.1, with our DFT code for the band edges and the permittivity, and pydefect 0.10.1 for the correction"}, "notes": ["Charges from +2 to 0 were calculated, in a supercell of 48 atoms whose images lie 10.4 Å apart. There, at one mean-value k-point, away from Γ, VASP relaxed eight defect structures with PBEsol, and then, with r²SCAN, the best at each charge that the defect held. A relaxation stops, often at its first step in the second functional, once it is predicted to gain under 4 meV more in the first or 8 meV in the second, and that gain is counted. One that runs out of steps may have up to 50 meV left. The size correction (after Kumagai and Oba) uses a static permittivity of 13.5 to 14.8 by axis.", "Only the nearest neighbours are listed, so longer bonds may be left out.", "The remaining notes are on the crystal's structure and ground state.", "The gap in r²SCAN is typically 20 to 30% too narrow, by our tests."], "caution": "Some of these results are doubtful; see the notes after them.", "values": {"host_band_gap_eV": 2.12, "stable_charges": [2, 0], "further_charges_may_be_stable": true, "transition_levels": [{"charges": "+2/0", "above_valence_band_eV": 1.45, "below_conduction_band_eV": 0.66}], "formation_energy_with_fermi_level_at_valence_band_top_eV": {"+2": -0.98, "0": 1.93}, "formation_energy_with_fermi_level_in_mid_gap_eV": 1.14, "growth_for_these_energies": {"favours_the_defect": "most", "chemical_potentials_from_elements_at_0_K_eV": {"S": -1.55, "Si": 0.0}, "in_equilibrium_with": ["the phases into which the crystal would decompose, in its place", "elemental Ga", "elemental Si", "solid GaS from the Materials Project"]}}, "structure": {"cell": {"a": 5.536, "c": 11.236}, "sites": [["Ga", "8d", 0.2392, 0.25, 0.125], ["Si", "4a", 0, 0, 0], ["S", "4b", 0, 0, 0.5]], "relaxed_in": "r²SCAN", "starting_structure": "a calculated one from the Alexandria database"}, "ground_state": {"method": "r²SCAN", "program": "our DFT code", "energy_above_hull_meV_per_atom": 51, "magnetic_order": "none"}, "notes_on_the_results": {"notes": ["Aligned by the mean electrostatic potential, HSE06's valence-band top lies 0.23 eV below r²SCAN's, and its conduction-band bottom 0.19 eV above r²SCAN's, whose gap is 1.70 eV with the supercell's settings. Unless it is said below, a deep level stays put while those edges move, so its depth changes by that edge's shift.", "The level (+2/0) takes more than one electron at once, but there the charge +1 lies 0.08 eV higher with its electron self-trapped (and its self-interaction taken out), so near that a negative U isn't shown.", "At a charge of +2, it has 4 Ga at 2.48 Å, where Si had 4 Ga at 2.38 Å. At a charge of 0, it has 4 Ga at 2.33 to 2.73 Å, where Si had 4 Ga at 2.38 Å, and lies 0.5 Å off the site.", "These energies put the crystal 51 meV per atom above its competing phases of other formulas, so it is taken as level with them, which narrows the chemical potentials' range or fixes them.", "The following capture's numbers are only for information, and aren't settled, since one of its two states is never stable. At a charge of +1 the defect can capture a hole from the valence-band top, which frees 1.53 eV. The atoms then move, by 3.9 amu^½ Å in mass-weighted distance, and give 0.63 eV to phonons, so the emission peaks at 0.90 eV. Of that relaxation, 0.07 eV is the correction for the cell's size, mostly for the ions' polarisation beyond it. The motion and its forces are only those within the cell. By the forces that set off that motion, the phonons' mean energy is 24 meV, and so the Huang–Rhys factor is 27. That makes the band 0.29 eV wide at half its height in the cold, and 0.44 eV at 300 K. The two states' parabolas cross 0.32 eV up, which is the classical barrier to capture without light. Any error in HSE06's gap passes into these energies. This capture is at the level (+2/+1), 1.53 eV above the valence-band top and 0.59 eV below the conduction-band bottom. That isn't among the levels above, since the state at a charge of +1 misses being stable by 0.08 eV where it comes nearest. In that state the electron traps itself. 38% of its orbital is on one Ga, with 29% in all on three S nearby. The Ga's bond to Si, of 2.36 Å, lengthens by 0.08 Å, and its 3 bonds to S, of 2.40 to 2.47 Å, lengthen by between 0.12 and 0.17 Å. The Ga moves 0.20 Å relative to those neighbours.", "No run was made at a negative charge, since the search stops where PBEsol shows no level of the defect's own for more electrons, so such a state isn't ruled out.", "With the Fermi level at the valence-band top, the formation energy is 0.55 eV at a charge of +1. By these runs that charge is never stable.", "With the Fermi level less than 0.49 eV above the valence-band top its energy is below zero, so it would form until it had pushed the Fermi level back. No growth is in equilibrium with so unstable a crystal. Its own atoms' chemical potentials are on average 0.05 eV higher than those that are used, and one element's may be many times that, which would shift the formation energies, but not the levels."], "on_the_method": {"known_error": "This sort of defect wasn't checked systematically, but donors' levels deeper than 0.1 eV were 0.4 eV from measured ones on average, and anion vacancies' 0.6 eV; formation energies were 0.5 eV off for Schottky and Frenkel pairs, nearly all in halides, and a like calculation of neutral oxygen vacancies was 0.8 eV off."}}, "run_times": {"this_property": ["Our DFT code, r²SCAN single point (8 atoms, 75 k-points): 6 s on 4 vCPUs (AMD EPYC).", "Our DFT code, HSE06 single point with band energies (8 atoms, 75 k-points, bands at 2 k-points): 42 s on 16 vCPUs (AMD EPYC).", "Our DFT code, r²SCAN single point with band energies (8 atoms, 147 k-points, bands at 4 k-points): 6 s on 4 vCPUs (Intel Xeon 6975P-C).", "Our DFT code, r²SCAN DFPT Γ-point phonons, permittivity and Born charges with their ground state (8 atoms, 5×5×5 k-mesh, 9×9×9 k-mesh for the density and further k-points of its own for the field's response): 46 s on 16 vCPUs (AMD EPYC).", "pydefect, finite-size charge corrections, 10 runs: 2 to 3 s each on 4 vCPUs, summing to 25 s.", "Its runs, timed or not, include those on the perfect crystal, and any on an element, but not those behind its hull of competing phases."]}}